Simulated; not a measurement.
{"title": "HF breaking the Si–Si back bond of (*Si)₂SiCl₂, on Si(100)-(2×1), with one Cl on each dimer atom (after 1 Cl₂)", "sort": "cleavage of a back bond", "process": "chemical etching, by neutral molecules or atoms in a vacuum, with no ions, light or solvent", "equation": "(*Si)₂SiCl₂ + HF(g) → (*Si)SiCl₂F + *SiH", "notation": "A star marks an atom that is bound to the rest of the solid, a dot a dangling bond, and (g) one molecule or atom in the gas.", "surface": "Si(100)-(2×1), with one Cl on each dimer atom. The surface had already been through (*Si)₂(*SiCl)SiCl + Cl₂(g) → (*Si)₂SiCl₂ + *SiCl₂. Each earlier step gave the lowest such product that a search found, whatever its barrier.", "molecules": ["HF, hydrogen fluoride"], "series": [{"series": "A molecule breaks one of a surface atom's bonds (the proton's relay: none; the surface: Si(100)-(2×1), with one Cl on each dimer atom; the site: 1; the bond: to *Si (a back bond); the atom's end groups: Cl₂; the atom's bonds to the solid: 2; the earlier steps: 1 × Cl₂)", "what_changes": "the etchant", "here": "HF"}, {"series": "A molecule breaks one of a surface atom's bonds (the etchant: HF; the proton's relay: none; the atom's end groups: Cl₂; the atom's bonds to the solid: 2; the earlier steps: 1 × Cl₂; the kind of bond: one to the solid)", "what_changes": "the surface and its site", "here": "Si(100)-(2×1), with one Cl on each dimer atom; site 1; (*Si)₂SiCl₂; bond to *Si (a back bond)"}, {"series": "A molecule breaks one of a surface atom's bonds (the etchant: HF; the proton's relay: none; the surface: Si(100)-(2×1), with one Cl on each dimer atom; the site: 1; the atom's end groups at first: Cl; the kind of bond: one to the solid; the earlier steps' gas: Cl₂)", "what_changes": "the number of earlier steps on that atom", "here": "1, (*Si)₂SiCl₂, bond to *Si (a back bond)"}], "method": {"slab": "The slab was cut from the bulk crystal, with 7 atomic layers and an H-capped back. The lowest 2 layers and their H are held. For this record DFT relaxed all but the 32 held atoms of the slab's 82 (Si₅₆H₁₆Cl₁₀), in a periodic cell of 10.87 by 10.87 Å at 90° (1.18 nm²) that is 25 Å high. The cell's sides and the held atoms' places were set beforehand, with our DFT code, another plane-wave PAW code.", "dft": "Plane-wave PAW DFT in VASP 6.6.1, with a cutoff of 500 eV, a 2×2 mesh of k-points shifted from Γ by 0.5 and 0.5 of a step, Gaussian smearing of 0.01 eV and a dipole correction. Each gas is one molecule in a box, at the same cutoff. The PAW datasets are VASP's Cl_h, F_GW_new, H_GW and Si, whose projectors are applied in real space on slabs. Structures were converged on r²SCAN+rVV10's own forces, to 0.03 eV/Å unless a doubt says otherwise, by our optimiser, in which a learned potential only chooses the next point. Each energy is then a single point from a fresh start, with its total moment held at a whole number. Where a closed shell on a slab had orbitals that polarise easily, or a narrow gap, a start with opposed moments was tried too, and a triplet if that won, if the gap was narrow or, in r²SCAN+rVV10, if one atom had filled and empty levels close together. A molecule with a small gap was tried at other total moments. Other methods began from r²SCAN+rVV10's moments, and on a slab kept an open shell's total. The lowest state is given, and that search can miss a lower one. The values in HSE06-D3(BJ), rev-vdW-DF2 and RPBE are such single points on r²SCAN+rVV10's structures, and not those methods' own minima or saddles. RPBE has no dispersion term, so can put a state that dispersion binds, as it does a large adsorbed molecule, far too high. Short launches in RPBE start each run, seed its spins, and print the charges of r²SCAN+rVV10's orbitals, which they then hold still. Their energies and forces, of which VASP can warn, aren't used. HSE06's exact exchange is on VASP's coarser grid (PRECFOCK = Fast), which by an estimate puts about 1% of such cases off by 0.02 to 0.05 eV, or over 10% of a small value.", "search": "Paths were searched with the potential PET-MAD (PET-MAD-S 1.6, learned from r²SCAN without spin), with D3(BJ) added. From 2 choices of reacting atoms it relaxed 122 poses with the bonds half made, tried to climb from 18 of them to saddles, and drove the bonds from 10 other starts, and found 26 paths, repeats included. 5 of the lowest paths were then tried in DFT. The record gives one that runs downhill from the gas if there is one, and otherwise the lowest, preferring those without side reactions. Each saddle has a negative curvature in DFT, and was followed down on both sides. A lower path, or another reaction altogether, may exist. Any barrier between the gas and the path's start wasn't searched for in DFT. Beside those counts, a second search from 34 new starts, with another learned potential, offered DFT one further path. The path that is given came from it. The lowest product was also sought by a second search, from new starts.", "clusters": "A value “on a cluster” is the slab's in HSE06-D3(BJ), plus the named method's less HSE06-D3(BJ)'s on H13Cl2FSi6, which is cut from each structure around the reacting atoms, with H on its 12 cut bonds. A gas is its own cluster. Those runs are PySCF's, all-electron and scalar-relativistic (X2C), with density fitting and no counterpoise correction. The functionals are in x2c-TZVPPall with added diffuse functions, and the VV10 and rVV10 terms are evaluated on densities that were converged without them. CCSD(T) is on restricted Hartree–Fock orbitals in x2c-TZVPPall, with a frozen core, and without the empty natural orbitals that MP2 and HSE06 hardly fill. MP2 adds those orbitals and the step to x2c-QZVPPall with diffuse functions, without extrapolating. Whatever the cluster leaves out, such as most of a molecule's binding by dispersion, stays the hybrid's. As a test of the cut, the change from r²SCAN+rVV10 to HSE06-D3(BJ) in the barrier differs by 0.06 eV between cluster and slab, or 5% of that value. In six steps of deposition, ωB97M-V's values on a cluster lay a mean 0.07 eV (6%) from its values on the whole slab in our DFT code, mostly binding more, and 0.19 eV (25%) for one adsorption.", "zero_point_terms": "They are harmonic, from the vibrations of 10 atoms at and around the reacting bonds, with all the others held. DFT's are from central differences of 0.03 Å, which soften the turning of an X–H, so that a free H₂'s or HF's reads up to about 200i cm⁻¹. "}, "known_errors": ["Where 17 saddles from the same search were set against experiments, mostly for small molecules on silicon and metals, r²SCAN+rVV10's energy from the gas was off by 0.38 eV on average (70% of their mean size), and too low in 16. Against seven measured activation energies of eliminations from silanes, halodisilanes and germanes in the gas, r²SCAN+rVV10 with zero-point terms was off by 0.18 eV on average (8%), and missed our mark on the changes between like reactions (0.28 eV off, or about 100% of their mean size). On those molecules ωB97M-V (7%) and CCSD(T) (5%) met our marks. The highest step of one atom's removal didn't predict the measured activation energies of eight whole etches of Si and SiO₂, and missed our mark. Three of those, all by halogens or their atoms, had a stage for which no path to a stable product was found, and the other five were off by 0.8 eV on average (about 80%). These checks, and any counts of repeated searches, are from calculations in our DFT code, another code. The quickest 26 of 28 steps that were searched afresh in both codes had the same sort of outcome, though in one a search found only a part of the path. Their r²SCAN+rVV10 barriers and other energies differed by a mean 0.018 eV (under 2%), and by at most 0.05 eV but for two reaction energies (0.13 and 0.28 eV), whose searches probably found different products. The other 2 weren't compared.", "In a random 44 steps with a whole barrier, a harder search from another seed moved that by a mean 0.04 eV (3%), and lowered no highest saddle by over 0.05 eV, but in two it found only a barrier 0.3 or 0.5 eV (5 or 48%) higher. Of eight with a partial or stray path, it lowered one by 1.05 eV (75% of those barriers' mean). Of 11 with no barrier, it gave a saddle in one. ", "Energies are electronic ones, extrapolated to no smearing, with no zero-point, thermal or entropy terms and no spin–orbit coupling. They hold for this slab and coverage, and the slab's size wasn't varied for this case.", "A surface that earlier steps prepared may not be in its lowest form. "], "doubts": ["Some of these results are doubtful; see the notes after them."], "reacting_bonds": {"mechanism_searched": "The reacting Si atom gains F, and the Si atom from which it parts gains H.", "site_and_mechanism": "directly", "bonds_to_form": ["Si49–F83", "Si48–H84"], "bonds_to_break": ["F83–H84", "Si49–Si48"]}, "outcome": "One saddle was found on the path.", "values": [{"quantity": "barrier", "definition": "The energy of the saddle less that of the adsorbed complex. The path itself starts 0.04 eV above the latter, and no barrier between those two was calculated.", "eV": {"r²SCAN+rVV10": 1.15, "CCSD(T) on a cluster": 1.43, "HSE06-D3(BJ)": 1.25, "rev-vdW-DF2": 1.13, "RPBE": 1.44, "ωB97M-V on a cluster": 1.29}, "agreement": "The slab's 3 methods with dispersion span 0.12 eV, or 10% of r²SCAN+rVV10's value.", "zero_point_term_to_add_eV": {"r²SCAN+rVV10": -0.05}}, {"quantity": "saddle's energy from the gas", "definition": "The energy of the saddle less that of the reactants apart. It's negative where the saddle lies below the gas's level.", "eV": {"r²SCAN+rVV10": 0.95, "CCSD(T) on a cluster": 1.31, "HSE06-D3(BJ)": 1.11, "rev-vdW-DF2": 0.98, "RPBE": 1.5, "ωB97M-V on a cluster": 1.14}, "agreement": "The slab's 3 methods with dispersion agree on the sign, and span 0.16 eV, or 17% of r²SCAN+rVV10's value. RPBE, without dispersion, has the same sign as r²SCAN+rVV10.", "zero_point_term_to_add_eV": {"r²SCAN+rVV10": -0.01}}, {"quantity": "reverse barrier", "definition": "The energy of the saddle less that of the path's end.", "eV": {"r²SCAN+rVV10": 2.82, "CCSD(T) on a cluster": 3.1, "HSE06-D3(BJ)": 2.71, "rev-vdW-DF2": 2.56, "RPBE": 2.8, "ωB97M-V on a cluster": 3.01}, "agreement": "The slab's 3 methods with dispersion span 0.26 eV, or 9% of r²SCAN+rVV10's value.", "zero_point_term_to_add_eV": {"r²SCAN+rVV10": -0.06}}, {"quantity": "largest rise", "definition": "Each method's own largest rise from one state to a later one, between the reactants and the products, among the states that it calculated. In r²SCAN+rVV10 it's from the adsorbed complex to the saddle.", "eV": {"r²SCAN+rVV10": 1.15, "CCSD(T) on a cluster": 1.43, "HSE06-D3(BJ)": 1.25, "rev-vdW-DF2": 1.13, "RPBE": 1.5, "ωB97M-V on a cluster": 1.29}, "agreement": "The slab's 3 methods with dispersion span 0.12 eV, or 10% of r²SCAN+rVV10's value.", "zero_point_term_to_add_eV": {"r²SCAN+rVV10": -0.05}}, {"quantity": "adsorption energy", "definition": "The energy of the adsorbed complex less that of the reactants apart. It's negative where the gas binds, before it reacts. Only places near the reacting sites were searched.", "eV": {"r²SCAN+rVV10": -0.2, "CCSD(T) on a cluster": -0.13, "HSE06-D3(BJ)": -0.14, "rev-vdW-DF2": -0.15, "RPBE": 0.06, "ωB97M-V on a cluster": -0.15}, "agreement": "The slab's 3 methods with dispersion agree on the sign, and span 0.06 eV, or 30% of r²SCAN+rVV10's value. RPBE, without dispersion, has the opposite sign to r²SCAN+rVV10.", "zero_point_term_to_add_eV": {"r²SCAN+rVV10": 0.04}}, {"quantity": "reaction energy", "definition": "The energy of the path's end less that of the reactants apart. It's negative where the step releases energy. The product is the minimum in which this path ends, and may not be the lowest.", "eV": {"r²SCAN+rVV10": -1.88, "CCSD(T) on a cluster": -1.79, "HSE06-D3(BJ)": -1.6, "rev-vdW-DF2": -1.58, "RPBE": -1.29, "ωB97M-V on a cluster": -1.87}, "agreement": "The slab's 3 methods with dispersion agree on the sign, and span 0.30 eV, or 16% of r²SCAN+rVV10's value. RPBE, without dispersion, has the same sign as r²SCAN+rVV10.", "zero_point_term_to_add_eV": {"r²SCAN+rVV10": 0.05}}, {"quantity": "reaction energy to the lowest product found", "definition": "The same equation's energy, to the lowest product of a separate search over sites and conformers, which a learned potential proposed and DFT relaxed. No path to that product was calculated. This case's series take this value. Its route or site: directly. In it Si41 is bonded to H84, Si37, Si34 and Si50; Si49 is bonded to F83, Cl73, Cl81 and Si48; F83 is bonded to Si49; H84 is bonded to Si41.", "eV": {"r²SCAN+rVV10": -2.07, "HSE06-D3(BJ)": -1.77, "rev-vdW-DF2": -1.75, "RPBE": -1.43}, "agreement": "The slab's 3 methods with dispersion agree on the sign, and span 0.32 eV, or 15% of r²SCAN+rVV10's value. RPBE, without dispersion, has the same sign as r²SCAN+rVV10."}], "rate_constants": {"about": "log₁₀ of rates in s⁻¹ over one saddle at one site, by harmonic transition-state theory. Each takes its method's energies, and r²SCAN+rVV10's quantum vibrations of the atoms that the zero-point terms cover, with those under 50 cm⁻¹ raised to that. The spread is that of the methods with dispersion. It isn't the whole error, since tunnelling, other paths, anharmonic motion and the other atoms' entropy are left out. None is given where a barrier is too low for the theory, or from a molecule that the method binds by under 3kT. They haven't been checked against measurements, and aren't rates of growth or etching.", "tables": [{"of": "From the gas over the saddle. It's for a free site and an ideal gas at 1 Torr, and holds while adsorbed molecules mostly desorb again. None is given where they would mostly fill the site.", "rates": [{"celsius": 25, "log10_per_second": {"r²SCAN+rVV10": -13.0, "CCSD(T) on a cluster": -19.2, "HSE06-D3(BJ)": -15.8, "rev-vdW-DF2": -13.6, "RPBE": -22.4, "ωB97M-V on a cluster": -16.4}, "spread_in_decades": 6.2}, {"celsius": 250, "log10_per_second": {"r²SCAN+rVV10": -6.4, "CCSD(T) on a cluster": -9.9, "HSE06-D3(BJ)": -8.0, "rev-vdW-DF2": -6.7, "RPBE": -11.8, "ωB97M-V on a cluster": -8.3}, "spread_in_decades": 3.5}, {"celsius": 600, "log10_per_second": {"r²SCAN+rVV10": -2.8, "CCSD(T) on a cluster": -4.9, "HSE06-D3(BJ)": -3.7, "rev-vdW-DF2": -3.0, "RPBE": -6.0, "ωB97M-V on a cluster": -3.9}, "spread_in_decades": 2.1}]}, {"of": "From the adsorbed complex over the saddle. The molecule can desorb instead, so this doesn't rank gases by how readily they react.", "rates": [{"celsius": 25, "log10_per_second": {"r²SCAN+rVV10": -7.2, "CCSD(T) on a cluster": -12.0, "HSE06-D3(BJ)": -8.9, "rev-vdW-DF2": -6.8, "RPBE": null, "ωB97M-V on a cluster": -9.6}, "spread_in_decades": 5.2}, {"celsius": 250, "log10_per_second": {"r²SCAN+rVV10": 0.6, "CCSD(T) on a cluster": null, "HSE06-D3(BJ)": null, "rev-vdW-DF2": null, "RPBE": null, "ωB97M-V on a cluster": null}}]}, {"of": "Backwards from the path's end over the saddle.", "rates": [{"celsius": 25, "log10_per_second": {"r²SCAN+rVV10": -34.2, "CCSD(T) on a cluster": -38.8, "HSE06-D3(BJ)": -32.3, "rev-vdW-DF2": -29.8, "RPBE": -33.7, "ωB97M-V on a cluster": -37.4}, "spread_in_decades": 9.0}, {"celsius": 250, "log10_per_second": {"r²SCAN+rVV10": -13.9, "CCSD(T) on a cluster": -16.5, "HSE06-D3(BJ)": -12.8, "rev-vdW-DF2": -11.4, "RPBE": -13.6, "ωB97M-V on a cluster": -15.7}, "spread_in_decades": 5.1}, {"celsius": 600, "log10_per_second": {"r²SCAN+rVV10": -3.1, "CCSD(T) on a cluster": -4.6, "HSE06-D3(BJ)": -2.4, "rev-vdW-DF2": -1.5, "RPBE": -2.9, "ωB97M-V on a cluster": -4.1}, "spread_in_decades": 3.1}]}]}, "states": {"about": "All of these are r²SCAN+rVV10's, unless a key names another method. An atom's number is its place in the cell, and a bonded neighbour is any atom within about 1.3 times the sum of the covalent radii, which at a saddle can be a mere contact. Energies count from the surface before the step, with any arriving gas far away. An imaginary wavenumber is from DFT's curvature along a direction that the optimiser's model gave, so its size is roughly a lower limit. Stiff vibrations are the harmonic ones above 1300 cm⁻¹, of the atoms around the reacting bonds alone. A slab's gap and edges are those of the whole thin slab at its k-points, surface states and underside included, so they aren't the material's own. Those points omit Γ, so they can overstate even the slab's gap, and serve only to compare states. Where a molecule has no bound empty level, its LUMO is a state of its box. The dipole is the whole cell's, and is positive where its positive end is on top. Bader's charges are left out where their basins were doubtful, and on a slab with covalent bonds between like atoms, where their signs can mislead. Hirshfeld's are on another scale, and are usually several times smaller. ", "in_order": [{"state": "the surface before the step", "is": "a minimum", "lengths_Å": {"Si49–Si48": 2.41}, "bonded_neighbours_Å": {"Si48": "Si36 2.34, Si56 2.37, Si49 2.41, Si33 2.43", "Si49": "Cl73 2.04, Cl81 2.11, Si41 2.33, Si48 2.41"}, "hirshfeld_charges_e": {"Si48": -0.01, "Si49": 0.18}, "gap_eV": {"r²SCAN+rVV10": 1.62, "HSE06-D3(BJ)": 2.06}, "band_edges_from_the_vacuum_eV": {"r²SCAN+rVV10": {"highest_filled": -6.17, "lowest_empty": -4.55}, "HSE06-D3(BJ)": {"highest_filled": -6.5, "lowest_empty": -4.43}}, "dipole_e_Å": -0.62}, {"state": "the arriving gas", "is": "a molecule of HF", "lengths_Å": {"F83–H84": 0.92}, "stiff_vibrations_per_cm": [4055], "bonded_neighbours_Å": {"F83": "H84 0.92", "H84": "F83 0.92"}, "hirshfeld_charges_e": {"F83": -0.22, "H84": 0.22}, "homo_lumo_gap_eV": {"r²SCAN+rVV10": 9.72, "HSE06-D3(BJ)": 10.73}}, {"state": "the adsorbed complex", "is": "a minimum off the path, the lowest that was found with the gas whole, which may lie at another site", "energy_eV": -0.2, "lengths_Å": {"F83–H84": 0.93, "H84–Cl78": 2.36, "H84–Cl73": 2.74}, "stiff_vibrations_per_cm": [3872], "bonded_neighbours_Å": {"Cl73": "Si49 2.05", "Cl78": "Si54 2.08", "F83": "H84 0.93", "H84": "F83 0.93"}, "hirshfeld_charges_e": {"Cl73": -0.04, "Cl78": -0.07, "F83": -0.23, "H84": 0.12}, "gap_eV": {"r²SCAN+rVV10": 1.61, "HSE06-D3(BJ)": 2.06}, "dipole_e_Å": -0.83}, {"state": "the path's start", "is": "a minimum", "energy_eV": -0.17, "lengths_Å": {"Si49–F83": 4.07, "Si48–H84": 4.46, "F83–H84": 0.93, "Si49–Si48": 2.4}}, {"state": "the saddle", "is": "a saddle", "energy_eV": 0.95, "lengths_Å": {"Si49–F83": 1.93, "Si48–H84": 2.08, "F83–H84": 1.02, "Si49–Si48": 3.06}, "angles_deg": {"H84–F83–Si49": 92, "Si48–Si49–F83": 70, "F83–H84–Si48": 151, "Si49–Si48–H84": 46}, "imaginary_wavenumber_per_cm": 374, "stiff_vibrations_per_cm": [2265], "bonded_neighbours_Å": {"Si48": "Si56 2.37, Si33 2.38, Si36 2.39", "Si49": "F83 1.93, Cl73 2.05, Cl81 2.07, Si41 2.34", "F83": "H84 1.02, Si49 1.93", "H84": "F83 1.02"}, "hirshfeld_charges_e": {"Si48": -0.06, "Si49": 0.25, "F83": -0.07, "H84": 0.1}, "gap_eV": {"r²SCAN+rVV10": 1.29, "HSE06-D3(BJ)": 1.69}, "dipole_e_Å": -0.55}, {"state": "the path's end", "is": "a minimum", "energy_eV": -1.88, "lengths_Å": {"Si49–F83": 1.59, "Si48–H84": 1.48, "F83–H84": 2.32, "Si49–Si48": 4.06}, "stiff_vibrations_per_cm": [2234], "bonded_neighbours_Å": {"Si48": "H84 1.48, Si33 2.32, Si56 2.33, Si36 2.33", "Si49": "F83 1.59, Cl73 2.04, Cl81 2.04, Si41 2.39", "F83": "Si49 1.59", "H84": "Si48 1.48"}, "hirshfeld_charges_e": {"Si48": 0.04, "Si49": 0.31, "F83": -0.17, "H84": -0.09}, "gap_eV": {"r²SCAN+rVV10": 1.66, "HSE06-D3(BJ)": 2.1}, "dipole_e_Å": -0.62}]}, "structures": {"about": "Positions in Å of the reacting groups and the atoms that hold them, with the vacuum along +z. The minima and saddles are r²SCAN+rVV10's. The slab is periodic in its plane, so two bonded atoms may be printed a cell apart.", "the path's start": "Si33 0.06 5.39 12.54; Si36 2.81 2.67 12.29; Si41 4.09 6.95 13.67; Si48 1.59 3.97 13.80; Si49 2.90 5.52 15.08; Si56 0.59 2.16 14.95; Cl73 1.30 6.05 16.24; Cl81 4.41 5.50 16.52; F83 2.08 4.10 18.80; H84 1.47 3.68 18.25", "the saddle": "Si33 0.02 5.38 12.46; Si36 2.75 2.79 12.37; Si41 4.26 6.88 13.70; Si48 1.51 4.17 13.86; Si49 3.19 6.05 15.60; Si56 0.52 2.26 14.87; Cl73 2.55 7.89 16.20; Cl81 4.66 5.71 17.00; F83 1.82 5.22 16.67; H84 1.47 4.68 15.88", "the path's end": "Si33 -0.04 5.44 12.34; Si36 2.74 2.70 12.18; Si41 4.21 6.85 14.00; Si48 1.39 4.05 13.52; Si49 3.23 6.53 16.15; Si56 0.51 2.36 14.86; Cl73 2.85 8.50 16.48; Cl81 4.29 6.01 17.81; F83 1.82 5.80 16.26; H84 2.34 4.98 14.15"}, "notes_on_the_results": {"doubts": ["The layer is crowded, with a Cl of the reacting atom 2.93 Å from another atom's, and the energies include that strain or its relief."]}, "run_times": ["search for the lowest product with the learned potential PET-MAD and D3(BJ), 2 runs (82 to 84 atoms): 179 to 278 s each on 16 vCPUs (AMD EPYC).", "relaxations with the learned potential PET-MAD and D3(BJ) (82 atoms): 131 s on 8 vCPUs (AMD EPYC).", "search for the step's paths with the learned potential PET-MAD and D3(BJ) (84 atoms): 4,272 s on 16 vCPUs (AMD EPYC).", "starts for a second search with the learned potential PET-MAD and D3(BJ) (84 atoms): 288 s on 8 vCPUs (AMD EPYC).", "searches for saddles and their ends with a learned potential, and not DFT (84 atoms): 115 s on one shared H100.", "single points on a second search's paths with the learned potential PET-MAD and D3(BJ) (84 atoms): 97 s on 4 vCPUs (AMD EPYC).", "first guesses at the step's saddles with the learned potential PET-MAD and D3(BJ) (84 atoms): 280 s on 16 vCPUs (AMD EPYC).", "relaxations with a learned potential, and not DFT (84 atoms): 26 s on one shared H100.", "checks of the proposed structures with the learned potential PET-MAD and D3(BJ) (84 atoms): 18 s on 8 vCPUs (AMD EPYC).", "single points of a molecule or a capped cluster in HSE06-D3(BJ), ωB97M-V, r²SCAN+rVV10, in a triple-zeta basis, in PySCF, 5 runs (2 to 22 atoms): 10 to 240 s each on 8 vCPUs (AMD EPYC, Intel Xeon).", "CCSD(T) of a molecule or a capped cluster in a triple-zeta basis, with MP2 in a quadruple-zeta one, in PySCF, 4 runs (20 to 22 atoms): 521 to 1,339 s each on 16 vCPUs (AMD EPYC, Intel Xeon).", "CCSD(T) of a molecule or a capped cluster in a triple-zeta basis, with MP2 in a quadruple-zeta one, in PySCF (2 atoms): 10 s on 8 vCPUs (AMD EPYC)."]}